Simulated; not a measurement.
{"material": "amorphous SiO₂/largely crystalline HfO₂ with an oxide layer of 75% Ca and 25% Mg", "family": "dipole layers between amorphous silica and largely crystalline hafnia", "design": {"dopant": "Ca", "codopant": "Mg", "share": 25}, "added_cations_1e14_per_cm2": {"Ca": 5.44, "Mg": 1.81}, "method": "Learned potentials made this structure. NEP89 quenched the two films, and PET-MAD relaxed them, and then, with every mass set to 25 u, melted the middle of the stack at 5000 K, held it at 3200 K for 4.5 ps, cooled it to 1400 K in 9 ps and then to 100 K, and relaxed it. r²SCAN at 500 eV (PAW, Γ point, dipole correction) then relaxed it for up to 12 steps, towards 0.12 eV/Å. Atoms tagged 0 stayed where the potentials put them, and those tagged 2 moved as one body. The undoped stacks' and crystalline oxides' values were calculated beforehand in the DFT code, with the same PAW files. A threshold shift is the vacuum step of a blank, which is the same stack with a layer of HfO₂, less this stack's.", "check_against_measurements": "This method missed its check: for six elements, differences between mean shifts were 0.32 V off, where 0.25 was allowed and predicting no change gives 0.44. That supports a large change's direction, and not its size. The other quantities are unchecked. No measured shift was compared for Ca.", "limits": "There is no silicon channel, gate metal or fixed charge, and the layer was put at the interface by hand. The potentials have no explicit long-range electrostatics. PET-MAD's energies favour large dipoles more than r²SCAN's do, so it probably exaggerates differences between layers. The slab's free faces can set its gap. The melt's height is fixed by an assumed volume for each oxide, which the added thickness mostly repeats.", "note": "This is one small glass. Its step scatters from glass to glass by 0.6 to 1.2 V, depending on the layer, so only the mean of many is a prediction. A state's shares are as the DFT code divides it among the atoms, and another division would give other shares.", "zero_of_the_shifts": "The blank only adds HfO₂ to HfO₂, which should shift nothing, yet its vacuum step lies 0.26 ± 0.05 V from that of the stack with no layer, for an unknown cause. So the zero of these shifts is unsure by about that much, and those from the blank were mostly more negative than the measured ones.", "threshold_shift_of_all_cells_V": {"mean": -0.756, "standard_error": 0.079, "cells": 127, "mean_from_the_stack_with_no_layer": -0.495}, "r2SCAN": {"vacuum_step_hafnia_less_silica_eV": -1.432, "slab_gap_eV": 3.437, "highest_filled_state_shares": {"O": 0.93, "Si": 0.04, "Hf": 0.01, "Ca": 0.02, "Mg": 0.0}, "lowest_empty_state_shares": {"O": 0.39, "Si": 0.0, "Hf": 0.61, "Ca": 0.0, "Mg": 0.0}, "threshold_shift_V": 0.261, "largest_force_left_eV_per_angstrom": 0.145, "dopants": {"Ca": {"effective_coordination_number": 5.24, "oxygen_bond_angstrom": 2.354, "share_of_its_oxygens_on_Si": 0.62, "share_of_its_oxygens_on_Hf": 0.54}, "Mg": {"effective_coordination_number": 4.2, "oxygen_bond_angstrom": 1.989, "share_of_its_oxygens_on_Si": 0.56, "share_of_its_oxygens_on_Hf": 0.44}}, "Si_O_Si_bridges": 41, "oxygens_on_one_Si": 13, "O_O_bonds": 0}, "structure_from_the_learned_potentials": {"cell_angstrom": [10.5, 10.5, 28.0], "elements": "O O O O O Si Si O O O O O O O Si O O Si O O O Si Si Si Si O O Si O O O Si O Si O O O O O O O Si O O O Si O Si O O Si Si O O Si O Si O O Si Si O O O Si O Si O O Si O Si Hf Hf Hf Hf Hf O O O O Hf O O Hf O Hf Hf Hf O O O O Hf O Hf O O O O O O O O O O O O O O O Hf Hf O Hf O Hf O O O Hf O Hf O O O O Hf O Hf O Hf Hf Hf O O O O O O O O O Hf Ca O O O Ca Mg O Ca O O Ca Mg Ca O Ca O", "tags": "1110111100111110000111101000101100000110110110000100000100101100011000012121212121222121221112221112222122112112122122121111221111112122122122111111111111111111", "positions_angstrom": [[2.95, 8.373, 13.175], [2.388, 8.325, 10.542], [2.173, 4.508, 9.864], [6.349, 4.383, 5.59], [6.795, 9.036, 9.05], [3.187, 7.659, 11.791], [3.158, 4.811, 11.142], [4.636, 5.068, 10.495], [3.03, 7.819, 5.943], [0.044, 4.913, 8.321], [9.717, 9.538, 10.216], [6.414, 6.557, 9.284], [6.518, 1.638, 16.748], [6.714, 6.004, 11.99], [1.265, 1.1, 12.617], [4.617, 9.996, 6.111], [5.6, 1.878, 5.597], [1.66, 4.864, 8.377], [2.139, 3.711, 7.345], [2.547, 6.163, 11.853], [4.763, 7.496, 11.33], [6.543, 2.006, 15.087], [2.488, 9.159, 9.2], [7.954, 4.515, 5.855], [5.706, 6.264, 10.74], [3.749, 8.804, 8.292], [10.024, 2.492, 7.276], [2.183, 3.877, 5.724], [6.567, 2.88, 9.758], [4.959, 3.397, 7.67], [0.471, 10.26, 12.998], [9.714, 2.991, 11.296], [3.728, 3.622, 5.294], [8.817, 10.15, 5.991], [9.662, 0.844, 5.259], [1.021, 2.878, 5.129], [1.15, 9.013, 8.29], [2.86, 0.916, 11.958], [4.843, 10.169, 10.603], [2.187, 6.271, 7.782], [0.263, 1.771, 11.449], [3.639, 0.77, 10.54], [5.723, 0.973, 8.07], [7.287, 0.571, 10.646], [2.5, 0.226, 9.524], [6.803, 7.678, 8.142], [1.872, 5.429, 5.316], [10.202, 9.527, 8.773], [5.679, 7.827, 6.973], [1.654, 2.109, 13.764], [5.149, 3.364, 6.042], [10.038, 2.383, 5.649], [9.385, 9.998, 7.492], [8.171, 4.303, 7.47], [5.798, 0.552, 6.487], [4.082, 2.143, 9.815], [9.48, 3.697, 8.218], [8.848, 3.365, 5.109], [8.198, 2.529, 11.892], [4.233, 8.568, 6.778], [6.415, 9.702, 10.496], [9.352, 3.165, 9.72], [7.244, 10.468, 6.108], [8.555, 5.945, 5.338], [9.135, 7.288, 6.058], [3.203, 3.877, 12.426], [5.343, 2.377, 8.834], [8.223, 7.359, 7.416], [0.26, 7.228, 6.235], [1.817, 6.752, 6.271], [8.934, 8.699, 5.256], [6.792, 2.047, 11.157], [1.06, 1.346, 22.455], [5.419, 4.95, 18.855], [3.654, 3.096, 21.37], [9.989, 8.343, 18.673], [8.903, 6.596, 21.347], [7.281, 6.038, 14.668], [2.538, 4.844, 21.075], [6.298, 6.689, 18.447], [7.783, 4.847, 21.062], [2.871, 3.107, 17.311], [5.025, 3.1, 22.844], [7.467, 10.09, 22.88], [6.319, 1.344, 22.466], [0.931, 9.791, 18.476], [3.655, 6.598, 21.367], [8.121, 3.03, 17.231], [8.901, 10.096, 21.346], [2.212, 3.093, 22.891], [9.137, 6.581, 19.308], [1.506, 1.651, 17.766], [5.149, 2.694, 14.685], [6.32, 4.846, 22.464], [10.27, 3.095, 22.822], [1.064, 4.843, 22.457], [2.616, 3.78, 15.549], [5.588, 8.366, 14.718], [0.853, 6.924, 18.018], [5.064, 1.352, 20.885], [5.065, 8.346, 20.883], [7.468, 6.596, 22.878], [2.21, 6.596, 22.884], [3.901, 10.204, 19.248], [7.784, 8.345, 21.059], [10.312, 1.349, 20.865], [3.968, 1.287, 17.144], [9.477, 3.129, 19.05], [10.312, 8.35, 20.867], [7.684, 3.235, 15.231], [4.049, 3.048, 19.181], [6.321, 8.343, 22.462], [8.887, 6.641, 15.697], [7.468, 3.097, 22.88], [1.064, 8.347, 22.455], [3.834, 6.517, 19.275], [3.653, 10.099, 21.366], [5.024, 10.099, 22.838], [9.1, 4.921, 17.045], [2.209, 10.096, 22.888], [2.609, 10.241, 17.455], [9.008, 8.246, 16.943], [5.336, 1.296, 18.586], [6.263, 9.947, 18.258], [10.271, 6.597, 22.821], [5.024, 6.597, 22.843], [9.041, 10.086, 19.273], [5.2, 8.339, 18.785], [3.721, 8.335, 17.415], [2.743, 6.402, 17.436], [4.282, 4.863, 17.233], [10.33, 5.056, 18.688], [8.901, 3.097, 21.347], [10.316, 1.12, 18.709], [2.536, 1.348, 21.072], [10.312, 4.844, 20.869], [9.131, 1.324, 17.148], [2.539, 8.35, 21.074], [5.062, 4.85, 20.884], [1.689, 4.566, 18.136], [10.268, 10.102, 22.82], [7.783, 1.345, 21.069], [10.434, 6.272, 14.681], [6.834, 7.692, 13.454], [0.879, 8.457, 14.217], [6.644, 3.321, 18.607], [2.975, 6.601, 15.511], [2.226, 9.591, 15.686], [7.59, 9.983, 16.259], [3.874, 2.239, 13.224], [6.991, 8.887, 11.769], [4.442, 4.898, 14.952], [7.213, 0.731, 14.379], [10.03, 4.234, 12.232], [7.956, 4.446, 13.223], [3.698, 8.394, 15.034], [1.264, 4.381, 13.815], [8.528, 8.373, 14.239], [8.762, 10.322, 12.472], [5.562, 2.068, 12.119]]}, "structure_after_r2SCAN": {"cell_angstrom": [10.5, 10.5, 28.0], "elements": "O O O O O Si Si O O O O O O O Si O O Si O O O Si Si Si Si O O Si O O O Si O Si O O O O O O O Si O O O Si O Si O O Si Si O O Si O Si O O Si Si O O O Si O Si O O Si O Si Hf Hf Hf Hf Hf O O O O Hf O O Hf O Hf Hf Hf O O O O Hf O Hf O O O O O O O O O O O O O O O Hf Hf O Hf O Hf O O O Hf O Hf O O O O Hf O Hf O Hf Hf Hf O O O O O O O O O Hf Ca O O O Ca Mg O Ca O O Ca Mg Ca O Ca O", "tags": "1110111100111110000111101000101100000110110110000100000100101100011000012121212121222121221112221112222122112112122122121111221111112122122122111111111111111111", "positions_angstrom": [[3.044, 8.377, 12.978], [2.344, 8.018, 10.399], [2.209, 4.522, 9.837], [6.349, 4.383, 5.59], [6.799, 9.04, 9.015], [3.252, 7.549, 11.658], [3.267, 4.701, 11.058], [4.742, 4.982, 10.427], [3.03, 7.819, 5.943], [0.044, 4.913, 8.321], [9.719, 9.447, 10.209], [6.505, 6.514, 9.255], [7.26, 1.748, 16.405], [6.739, 5.972, 11.975], [1.309, 1.159, 12.692], [4.617, 9.996, 6.111], [5.6, 1.878, 5.597], [1.66, 4.864, 8.377], [2.139, 3.711, 7.345], [2.76, 6.016, 11.921], [4.809, 7.458, 11.144], [7.372, 2.131, 14.758], [2.49, 9.098, 9.234], [7.954, 4.515, 5.855], [5.767, 6.214, 10.678], [3.749, 8.804, 8.292], [10.024, 2.492, 7.276], [2.183, 3.877, 5.724], [6.54, 2.861, 9.748], [4.959, 3.397, 7.67], [0.63, 10.25, 13.036], [9.787, 2.936, 11.235], [3.728, 3.622, 5.294], [8.817, 10.15, 5.991], [9.662, 0.844, 5.259], [1.021, 2.878, 5.129], [1.15, 9.013, 8.29], [2.939, 0.996, 12.146], [4.907, 10.115, 10.646], [2.187, 6.271, 7.782], [0.26, 1.656, 11.434], [3.723, 0.756, 10.716], [5.723, 0.973, 8.07], [7.39, 0.559, 10.558], [2.514, 0.079, 9.823], [6.803, 7.678, 8.142], [1.872, 5.429, 5.316], [10.202, 9.527, 8.773], [5.679, 7.827, 6.973], [1.331, 2.238, 13.827], [5.149, 3.364, 6.042], [10.038, 2.383, 5.649], [9.385, 9.998, 7.492], [8.171, 4.303, 7.47], [5.798, 0.552, 6.487], [4.033, 2.06, 9.781], [9.48, 3.697, 8.218], [8.848, 3.365, 5.109], [8.224, 2.585, 11.827], [4.233, 8.568, 6.778], [6.479, 9.704, 10.467], [9.38, 3.073, 9.674], [7.244, 10.468, 6.108], [8.555, 5.945, 5.338], [9.135, 7.288, 6.058], [3.272, 3.65, 12.221], [5.303, 2.357, 8.834], [8.223, 7.359, 7.416], [0.26, 7.228, 6.235], [1.817, 6.752, 6.271], [8.934, 8.699, 5.256], [6.852, 2.003, 11.104], [1.887, 1.369, 22.079], [6.18, 4.965, 18.451], [4.482, 3.12, 20.994], [10.802, 8.383, 18.339], [9.73, 6.619, 20.97], [7.574, 6.037, 14.602], [3.366, 4.868, 20.698], [7.061, 6.705, 17.948], [8.61, 4.87, 20.686], [3.658, 3.086, 16.88], [5.853, 3.124, 22.467], [8.295, 10.114, 22.504], [7.147, 1.368, 22.09], [1.751, 9.836, 18.273], [4.483, 6.621, 20.991], [8.921, 3.041, 16.949], [9.728, 10.119, 20.97], [3.039, 3.117, 22.515], [9.898, 6.63, 18.934], [2.294, 1.658, 17.405], [6.19, 3.057, 14.188], [7.147, 4.869, 22.087], [11.097, 3.119, 22.446], [1.892, 4.867, 22.08], [3.608, 3.412, 14.98], [5.854, 8.36, 14.454], [1.672, 6.928, 17.851], [5.892, 1.376, 20.508], [5.892, 8.37, 20.507], [8.296, 6.62, 22.501], [3.038, 6.62, 22.507], [4.721, 10.219, 18.885], [8.612, 8.369, 20.683], [11.139, 1.373, 20.489], [4.746, 1.266, 16.756], [10.289, 3.141, 18.706], [11.14, 8.373, 20.491], [8.627, 3.224, 14.961], [4.82, 3.064, 18.774], [7.149, 8.367, 22.085], [9.262, 6.647, 15.539], [8.295, 3.12, 22.503], [1.891, 8.37, 22.078], [4.664, 6.518, 18.913], [4.48, 10.122, 20.99], [5.851, 10.122, 22.462], [9.763, 4.963, 16.814], [3.037, 10.12, 22.511], [3.354, 10.254, 17.148], [9.908, 8.303, 16.56], [6.108, 1.315, 18.212], [7.042, 9.964, 17.851], [11.098, 6.62, 22.445], [5.851, 6.621, 22.467], [9.823, 10.107, 18.904], [5.975, 8.363, 18.378], [4.428, 8.342, 17.078], [3.479, 6.408, 17.14], [4.989, 4.865, 16.842], [11.102, 5.097, 18.337], [9.728, 3.12, 20.971], [11.118, 1.142, 18.36], [3.364, 1.372, 20.696], [11.14, 4.868, 20.493], [9.9, 1.316, 16.826], [3.366, 8.373, 20.697], [5.89, 4.874, 20.508], [2.378, 4.554, 17.538], [11.095, 10.125, 22.444], [8.611, 1.369, 20.692], [10.705, 6.236, 14.427], [7.161, 7.687, 13.322], [1.087, 8.49, 14.192], [7.422, 3.352, 18.306], [3.472, 6.512, 15.214], [2.675, 9.574, 15.496], [8.457, 10.097, 15.944], [4.248, 2.379, 13.302], [7.135, 8.849, 11.67], [5.184, 5.075, 14.58], [7.85, 0.772, 14.07], [10.215, 4.223, 12.046], [8.25, 4.514, 13.093], [3.995, 8.37, 14.681], [1.556, 4.403, 13.663], [8.834, 8.373, 14.138], [9.025, 10.319, 12.267], [5.556, 1.808, 11.973]]}, "run_times": ["melt and quench of 2 cells with the learned potential PET-MAD, 64 runs (160 atoms): 1,933 to 5,438 s each on 4 vCPUs (AMD EPYC, Intel Xeon).", "r²SCAN relaxation, 127 runs (160 atoms): 93 to 488 s each on 16 vCPUs (AMD EPYC, Intel Xeon).", "HSE06 single point, 4 runs (160 atoms): 426 to 916 s each on 16 vCPUs (AMD EPYC, Intel Xeon)."]}